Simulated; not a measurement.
{"formula": "K4Mn3F10", "space_group": "I4/mmm", "property": "magnetic ordering temperature, exchange couplings and magnons", "method": {"name": "r²SCAN+U (U = 1.7 eV on Mn) fit to collinear orders' energies, with a classical Monte Carlo", "program": "The DFT code and UppASD 6.0.2", "known_error": "On oxides and fluorides with a U it was mostly too low, and came within a quarter of the measured ordering temperature for 7 of 9 in our first test but only 1 of 11 in a second, where it gave 0.1 to 2 times the measured one, and it was far too high for a ferromagnetic iodide."}, "notes": ["The couplings are from the energies of collinear orders, with the relaxed crystal held. 13 runs were made, in cells of up to 34 atoms. The k-meshes have 20 to 49 points.", "The Curie–Weiss temperature is much rougher than an ordering temperature, and can have the wrong sign where couplings compete.", "A coupling's neighbours are the number of such pairs that an atom of its first site has, on average.", "With the same couplings, quantum spins S would have mean-field and Curie–Weiss temperatures (S + 1)/S times as large as these classical ones.", "With a U the couplings and magnons may still be too strong. Classical spins order too low, which can hide that in the temperature.", "An element's sites are numbered as they come in the structure.", "The remaining notes are on the crystal's structure and ground state.", "In our tests on five chlorides and bromides, the gap in r²SCAN with a U was up to 1.5 eV too narrow. We have tested no fluoride, whose gap may be several eV too narrow.", "r²SCAN+U can choose the wrong magnetic order, or give one to a crystal that really has none."], "caution": "Some of these results are doubtful; see the notes after them.", "structure": {"cell": {"a": 4.192, "c": 29.895}, "sites": [["K", "4e", 0, 0, 0.2969], ["K", "4e", 0, 0, 0.4307], ["Mn", "2a", 0, 0, 0], ["Mn", "4e", 0, 0, 0.141], ["F", "4c", 0, 0.5, 0], ["F", "4e", 0, 0, 0.0703], ["F", "4e", 0, 0, 0.2108], ["F", "8g", 0, 0.5, 0.1394]], "relaxed_in": "r²SCAN+U (U = 1.7 eV on Mn)", "starting_structure": "a calculated one from the Alexandria database"}, "values": {"neel_temperature_K": 65, "mean_field_temperature_K": 113, "curie_weiss_temperature_K": -120, "model_keeps_the_order": true, "magnon_bandwidth_meV": 12, "fastest_magnon_speed_km_per_s": 4.5, "mean_spins_with_what_they_induce_μB": {"Mn1": 5.0, "Mn2": 5.0}, "chief_couplings": [{"pair": "Mn1–Mn1", "distance_Å": 4.19, "neighbours": 4, "spins": "opposed", "J_meV": -5.68}, {"pair": "Mn1–Mn1", "distance_Å": 5.93, "neighbours": 4, "spins": "parallel", "J_meV": -0.08}, {"pair": "Mn2–Mn2", "distance_Å": 4.19, "neighbours": 4, "spins": "opposed", "J_meV": -5.75}, {"pair": "Mn2–Mn2", "distance_Å": 5.93, "neighbours": 4, "spins": "parallel", "J_meV": -0.11}, {"pair": "Mn1–Mn2", "distance_Å": 4.22, "neighbours": 2, "spins": "opposed", "J_meV": -5.28}, {"pair": "Mn1–Mn2", "distance_Å": 5.95, "neighbours": 8, "spins": "parallel", "J_meV": -0.11}]}, "ground_state": {"method": "r²SCAN+U", "program": "dft", "energy_above_hull_meV_per_atom": 0, "magnetic_order": "antiferromagnetic"}, "notes_on_the_results": {"notes": ["They are fitted to E = −Σ J e·e over pairs of unit vectors, so a positive J favours parallel spins. There are 7 couplings, out to 7.2 Å, which take in those of longer bonds. Of the couplings, 1 is too small to tell from none, and taken as none. The fit misses the energies by 0.02 meV per spin, where those energies span 30 meV per spin.", "All of one atom's couplings add up to: Mn1 +32.1, Mn2 +27.4 meV. In such a sum each counts as positive where it favours this order. In the model, parallel spins lie 30 meV per spin above this order, with the structure held.", "In the model this order is stable against every small turn, so no spiral, canting or other order lies lower.", "In one direction its order has next to no stiffness, since its layers or chains are hardly coupled or since couplings cancel, and a lone layer or chain of such spins never quite orders. So the Monte Carlo's figure is only an estimate: the temperature at which the order spreads across the finite sample that was simulated, or across one of its layers. Whether and where the real crystal orders would depend on its anisotropy and on quantum fluctuations, which are left out.", "The magnons are from linear spin-wave theory without anisotropy. The long waves' speed in the slowest direction couldn't be settled."]}, "run_times": {"this_property": ["r²SCAN+U single point, 8 runs (spin-polarised): from 17 s (17 atoms, 49 k-points) to 81 s (34 atoms, 20 k-points) on 4 vCPUs (Intel Xeon), summing to 5.3 min.", "r²SCAN+U single point, 5 runs (34 atoms, 36 k-points, spin-polarised): 12 to 30 s each on 16 vCPUs (Intel Xeon), summing to 2.0 min.", "UppASD, classical Heisenberg Monte Carlo temperature scan with the model's ground state and spin waves (6 spins and 44 couplings per cell, supercells of some thousands of spins): 59 s on 16 vCPUs (AMD EPYC).", "Together these used 69 vCPU-minutes."]}}